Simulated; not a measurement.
{"formula": "Y4Sc3", "space_group": "C2/m", "property": "a calculation that gave no result", "of": {"calculation": "a calculation of field gradients", "settings": {"element": "Sc", "spin_orbit": false}}, "method": {"name": "a calculation of field gradients, for the crystal as relaxed in r²SCAN", "program": "dft"}, "notes": ["The remaining notes are on the crystal's structure and ground state.", "r²SCAN can give a metal moments that are too large, or that the real one lacks, and can choose the wrong order."], "structure": {"cell": {"a": 11.135, "b": 5.104, "c": 7.377, "beta": 94.93}, "sites": [["Y", "4i", 0.1452, 0, 0.4246], ["Y", "4i", 0.4317, 0, 0.2754], ["Sc", "2a", 0, 0, 0], ["Sc", "4i", 0.2814, 0, 0.8604]], "relaxed_in": "r²SCAN", "starting_structure": "a calculated one from the Alexandria database"}, "ground_state": {"method": "r²SCAN", "program": "dft", "energy_above_hull_meV_per_atom": 96, "magnetic_order": "antiferromagnetic"}, "notes_on_the_results": {"notes": ["The electrons settled in another state when they were calculated again."]}, "run_times": {"this_calculation": ["r²SCAN single point with electric field gradients, 3 runs (14 atoms, 500 k-points, spin-polarised): 4.3 to 5.9 min each on 16 vCPUs (Intel Xeon), summing to 15 min."]}}